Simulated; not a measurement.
{"material": "amorphous Mo₇₇Fe₂₃", "nominal_atomic_percent": {"Fe": 23.0, "Mo": 77.0}, "how_its_cells_were_made": "The learned potential PET-OMat-S 1.0 cooled 6 melts of about 100 atoms (starting temperature 2100 to 2200 K) at 16 to 150 K/ps, with its pressure corrected to DFT's, to 45% of their starting temperature, and then to 300 K in a few ps. VASP, in r²SCAN at one k-point, with collinear spin from a ferromagnetic start, then relaxed each glass's atoms and volume at 0 K. So fast a quench leaves more disorder than a real glass has, and the composition may really crystallise or unmix.", "cell": "Number 6 of 6. One cell's values scatter about the glass's.", "atoms_in_the_cell": {"Fe": 23, "Mo": 77}, "structure": {"method": "A learned potential's quench, relaxed in r²SCAN by VASP.", "cubic_cell_side_angstrom": 11.445, "positions_angstrom": {"Fe": [[4.85, 4.38, 4.84], [3.34, 5.62, 9.74], [1.93, 1.51, 10.26], [3.36, 2.41, 5.43], [10.87, 11.35, 4.31], [3.51, 0.7, 3.69], [5.33, 11.29, 8.37], [9.97, 3.28, 1.01], [8.44, 1.09, 4.55], [9.6, 8.26, 6.16], [5.77, 9.7, 5.7], [4.39, 6.7, 5.82], [9.86, 9.29, 8.51], [7.72, 6.18, 10.41], [6.06, 7.78, 10.4], [3.42, 3.27, 3.14], [6.07, 2.58, 11.41], [1.38, 2.82, 6.45], [4.89, 9.82, 10.57], [3.26, 9.27, 6.29], [11.44, 6.61, 5.5], [8.53, 4.56, 2.72], [9.37, 2.71, 10.06]], "Mo": [[7.91, 4.1, 0.23], [2.93, 10.19, 8.6], [0.53, 8.14, 0.53], [6.84, 8.84, 2.93], [0.2, 4.72, 7.21], [4.53, 3.17, 9.42], [0.53, 10.8, 2.05], [1.87, 3.85, 9.01], [2.26, 5.97, 0.68], [0.69, 6.09, 10.05], [4.16, 0.76, 10.73], [1.99, 1.42, 1.4], [3.53, 4.46, 7.12], [10.41, 5.76, 1.07], [7.91, 7.22, 8.24], [10.3, 10.1, 11.09], [2.02, 10.35, 4.23], [9.14, 5.4, 6.34], [6.28, 6.18, 3.74], [11.11, 1.06, 11.39], [7.07, 0.6, 6.5], [2.34, 8.44, 2.23], [3.02, 1.5, 7.98], [7.69, 9.08, 0.43], [3.2, 7.95, 10.58], [10.46, 2.36, 5.67], [5.56, 2.57, 7.02], [6.19, 11.2, 3.66], [3.92, 10.39, 1.74], [4.79, 1.59, 1.82], [2.32, 6.79, 7.62], [0.41, 3.62, 11.07], [9.74, 8.42, 2.02], [11.3, 2.14, 8.48], [4.25, 0.12, 6.0], [6.88, 1.44, 9.37], [4.98, 7.67, 1.24], [6.3, 11.17, 0.92], [3.38, 3.53, 0.44], [7.54, 6.56, 1.38], [2.01, 10.42, 11.24], [9.69, 7.61, 10.58], [6.99, 7.54, 5.72], [7.69, 9.73, 7.26], [5.38, 6.2, 8.55], [10.72, 4.44, 4.1], [9.09, 6.82, 3.98], [8.47, 0.88, 0.11], [8.68, 2.83, 7.42], [9.99, 11.36, 6.63], [1.15, 4.03, 2.23], [3.6, 5.88, 2.92], [9.75, 4.94, 9.34], [0.6, 9.13, 6.69], [1.21, 1.96, 3.98], [7.34, 10.01, 9.66], [5.81, 4.14, 2.27], [10.73, 7.0, 7.94], [5.08, 8.67, 8.04], [5.68, 2.13, 4.35], [7.81, 3.61, 4.77], [2.04, 4.82, 4.92], [0.42, 11.17, 8.92], [11.19, 8.87, 4.07], [7.6, 2.04, 2.26], [10.26, 1.94, 2.85], [6.5, 5.04, 6.56], [5.24, 5.34, 11.36], [8.48, 9.9, 4.63], [9.26, 0.37, 9.0], [9.01, 10.95, 2.32], [0.54, 6.55, 2.98], [2.18, 7.57, 4.84], [7.12, 4.14, 9.1], [4.48, 8.56, 3.93], [1.28, 0.3, 6.33], [0.79, 8.69, 9.34]]}}, "density": {"method": "The volume that VASP's r²SCAN gave after the learned potential's quench.", "known_error": "Against 31 measured amorphous metals it was 3% high on average, and its root-mean-square error in a change was 9%.", "g_per_cm3": 9.61}}